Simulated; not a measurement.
{"formula": "Ru2Rh3Pt", "space_group": "Cmcm", "property": "orbital make-up of the electronic states", "method": {"name": "r²SCAN, with Löwdin's projections of the states", "program": "our DFT code", "known_error": "In our tests on 61 crystals, our DFT code and VASP agreed within 0.05 eV on a centre and 1 point on a share nine times in ten, but another choice of orbitals often changes a share by 10 to 60% of itself, and typically moves a centre by 0.1 eV, or by 0.3 for an early metal's d and 0.7 for a metal's p."}, "notes": ["Our DFT code projects the states on free atoms' orbitals, made orthogonal by Löwdin's method, and our own script averages over energy, so counts and shares are approximate.", "A shell's centre is the mean energy of the middle 80% of its filled states, over all its element's atoms, and its marks are the means around their 10% and 90% points. Its count includes its share of the bonds, so a formally empty shell has one too.", "Energies are from the Fermi level, and states are counted down to −12 eV. A shell may have gaps between its marks, so its centre is a mean and needn't be a level. Weight in a distant band can pull a mark far out, and the centre too.", "Densities of states are of both spins, and are converged to about 5%, except beside narrow peaks and in dips. Those at the Fermi level are averaged over about 0.1 eV, so beside a steep edge they take in its tail.", "The rest of the states lies in shells that aren't named, such as most elements' outer s, or in no orbital, as between the atoms. Most metals' empty p shells aren't projected on, so their neighbours' counts and shares take in part of that weight.", "These states are calculated without spin–orbit coupling, which would split Pt 5d."], "structure": {"cell": {"a": 2.701, "b": 14.09, "c": 8.776}, "sites": [["Ru", "4a", 0, 0, 0], ["Ru", "4c", 0, 0.4455, 0.25], ["Rh", "4c", 0, 0.107, 0.25], ["Rh", "8f", 0, 0.3382, 0.502], ["Pt", "4c", 0, 0.7791, 0.25]], "relaxed_in": "r²SCAN", "starting_structure": "a calculated one from the Alexandria database"}, "values": {"filled_shells": {"Ru 4d": {"electrons_per_atom": 7.1, "centre_eV": -3.27, "lower_mark_eV": -5.8, "upper_mark_eV": -0.7}, "Rh 4d": {"electrons_per_atom": 8.1, "centre_eV": -3.19, "lower_mark_eV": -5.8, "upper_mark_eV": -0.8}, "Pt 5d": {"electrons_per_atom": 8.8, "centre_eV": -4.05, "lower_mark_eV": -6.2, "upper_mark_eV": -1.2}}, "states_at_the_fermi_level_per_eV_per_atom": 1.08, "mean_states_per_eV_per_atom_in_ranges_from_the_fermi_level": {"−1.5 to 0 eV": 1.1, "−0.3 to 0 eV": 1.05, "0 to 0.3 eV": 1.3, "0 to 1.5 eV": 1.15}, "shares_at_the_fermi_level_percent": {"Rh 4d": 49, "Ru 4d": 34, "Pt 5d": 11, "the rest": 5}, "states_at_the_fermi_level_per_eV_per_atom_of_its_element": {"Ru 4d": 1.12, "Rh 4d": 1.07, "Pt 5d": 0.71}}, "ground_state": {"method": "r²SCAN", "program": "our DFT code", "energy_above_hull_meV_per_atom": 44, "magnetic_order": "none"}, "notes_on_the_results": {"notes": ["Within 1.5 eV of the Fermi level the density of states, per eV and atom and averaged over about 0.1 eV, is highest (1.52) at +0.80 eV. Within 1.5 eV of the Fermi level it is lowest (0.37) at the upper end of that range."]}, "run_times": {"this_property": ["Our DFT code, r²SCAN single point with density of states (12 atoms, 676 k-points, 5,000-point k-mesh for the density of states): 4.1 min on 16 vCPUs (Intel Xeon)."]}}